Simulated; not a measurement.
{"formula": "Ca3MgSn12", "space_group": "P4/mmm", "property": "optical response and colour of a metal", "method": {"name": "r²SCAN", "program": "dft", "known_error": "In our tests on 21 metals, its reflectance near 633 nm missed the measured one by 4 percentage points in the median, but by 19 to 28 in copper, TiN and AuAl₂, and in an earlier test by 38 in VN."}, "notes": ["The spectrum is that of independent particles, without local fields or spin–orbit coupling. The free electrons' damping isn't calculated, but taken as 0.1 eV. The transitions between bands are smeared by 0.1 eV, and their lifetimes, which would smooth peaks and dips, are left out.", "A reflectance is a flat surface's at normal incidence, and the colour is that of its mirror reflection in daylight. They and ε are means over polarisations. The film is free-standing and has that mean ε, and the sunlight is AM1.5G. The sphere is far smaller than the wavelength, and a value for a range is a mean over photon energy.", "The lowest plasmon is taken as the first energy at which ε₁ rises through zero with an ε₂ under 2, or under 5 if that zero is sharp. The strongest peak of energy loss can lie far higher. Over 8 eV ε₁ often grazes zero, so the plasmon can be many eV wide, and another zero could have counted. Its energy hasn't been tested against measurement.", "The remaining notes are on the crystal's structure and ground state.", "r²SCAN puts grey tin, the reference for Sn, about 0.1 eV per atom too far below white tin, the metal (against the real difference in Mehl et al., arXiv:2010.07168). So a metal's formation energy can be about 0.1 eV too high for each Sn atom, as our fit to measured intermetallics also finds, with a wide scatter. That changes its energy above the hull only where elemental Sn is a competing phase."], "structure": {"cell": {"a": 4.728, "c": 18.857}, "sites": [["Ca", "1a", 0, 0, 0], ["Ca", "2g", 0, 0, 0.2507], ["Mg", "1b", 0, 0, 0.5], ["Sn", "1c", 0.5, 0.5, 0], ["Sn", "1d", 0.5, 0.5, 0.5], ["Sn", "2h", 0.5, 0.5, 0.2527], ["Sn", "4i", 0, 0.5, 0.126], ["Sn", "4i", 0, 0.5, 0.3806]], "relaxed_in": "r²SCAN", "starting_structure": "a calculated one from the Alexandria database"}, "values": {"unscreened_plasma_energy_of_free_electrons_eV": 4.9, "polarisation_of_plasmon_and_onset": "none, as they are those of the mean ε", "lowest_plasmon_eV": 13.15, "interband_onset_eV": null, "reflectance_percent": {"450 nm": 80, "550 nm": 85, "633 nm": 85, "650 nm": 85}, "permittivity_at_633_nm": {"ε1": -34, "ε2": 19}, "interband_ε2": {"0.5 eV": 233, "0.75 eV": 166, "1 eV": 79, "1.25 eV": 53, "1.5 eV": 38, "2 eV": 18, "3 eV": 7.4, "5 eV": 4.3}, "plasmonic_quality_−ε1/ε2_at_633_nm": 1.8, "colour_CIELAB": {"L*": 94, "a*": -1, "b*": 3, "C*": 4}, "sunlight_absorbed_by_an_opaque_piece_percent": 16, "daylight_through_a_10_nm_film_percent": 18, "width_of_hyperbolic_range_eV": 0.0, "absorption_of_a_small_sphere_in_water_um2_per_um3": {"400 to 700 nm": 8.5, "700 to 1350 nm": 1.5}, "mean_interband_ε2_from_800_to_2500_nm": 106}, "ground_state": {"method": "r²SCAN", "program": "dft", "energy_above_hull_meV_per_atom": 92, "magnetic_order": "none"}, "notes_on_the_results": {"notes": ["With the transitions between bands, the lowest plasmon lies at 13.15 eV, where the mean ε₁ rises through zero and ε₂, with the free electrons' part, is 0.17.", "The mean ε₂ of the transitions between bands is already over 1 at 0.3 eV, the lowest energy that is looked at, so no onset is given. A clear window, in which it stays under 1 just above the plasmon, is looked for only where the plasmon lies under 5 eV.", "The absorption of a small sphere of it in water has no strong, clear peak between 0.5 and 5 eV, but rises to 102 μm² per μm³ by 5 eV. The sphere's plasmon needs ε₁ near −3.5 and a small ε₂."]}, "run_times": {"this_property": ["r²SCAN single point with independent-particle optics (16 atoms, 243 k-points, 237 bands, k·p interpolation between the k-points): 78 s on 16 vCPUs (AMD EPYC)."]}}